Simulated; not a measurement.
{"material": "amorphous Si₇₈Y₂₂ oxynitride with 78% N", "family": "silicate glasses and oxynitrides", "design": {"base": "Si", "second": "Y", "second_percent": 22, "third": null, "third_percent": 0, "fourth": null, "fourth_percent": 0, "nitrogen": 78}, "nominal_atomic_percent": {"N": 44.95, "O": 12.68, "Si": 33.05, "Y": 9.32}, "method": "One cell of this glass, which learned potentials quenched from the melt and DFT then relaxed. One cell's values scatter about the glass's. Springs kept the hot anions from pairing. So fast a quench leaves more disorder than a real glass has, and the composition may really crystallise or unmix. VASP then calculated the cells in r²SCAN+rVV10 at one k-point, without spin. A cell counts as relaxed if no force is over 0.15 eV/Å. A learned potential proposes how the ions follow a strain or a field, and directions in which it slides are pinned. That can leave one cell's modulus a fifth too high. The moduli are Voigt's averages, an upper bound. Neighbours are counted within 1.32 times the cation's usual distance to its three nearest anions, and their means are over the cations. The mean bond length averages each kind of bond's median. The formation energy is from the elements' crystals and molecules, whose runs had their own cutoff and k-meshes, with no correction. The electrons' responses are plain r²SCAN's. The spectrum is of independent electrons on a finer mesh, with the empty bands raised by HSE06's shift. Tauc's line is fitted where α is 30,000 to 200,000 per cm, and no gap is given where it ends well below the cells' lowest transitions. The index is at 633 nm, from ε∞ in a finite field, with that spectrum's dispersion.", "check_against_measurements": {"summary": "Against measurements on dense films and bulk glasses of oxides and oxynitrides, this method's mean error, and its root-mean-square error in a change, were: density 1% low and 5% (45 cases); Young's modulus 18% low and 21% (29 cases); index 1% high and 3% (34 cases); dielectric constant κ 3% low and 37% (76 cases); Tauc gap 13% low and 23% (31 cases, and 1 with no value). Over amorphous materials of all sorts, they were 1% high and 2% for 50 bond lengths, and 1% high and 13% for 53 coordination numbers. No formation energy or thermal conductivity was compared.", "properties": {"density": {"bar": "met", "least_change_taken_as_resolved": "12%"}, "Young's modulus": {"bar": "missed, with an error in a change of 21% (23% among films), against a bar of 11% and 64% for predicting no change", "least_change_taken_as_resolved": "26%"}, "refractive index": {"bar": "missed, with an error in a change of 4.1% among films, against a bar of 3.5% and 19% for predicting no change", "least_change_taken_as_resolved": "7%"}, "dielectric constant κ": {"bar": "missed, with an error in a change of 37% (45% among films), against a bar of 15% and 90% for predicting no change", "least_change_taken_as_resolved": "45%"}, "Tauc gap": {"bar": "missed, with an error in a change of 23%, against a bar of 9% and 39% for predicting no change", "least_change_taken_as_resolved": "26%"}, "mean bond length": {"bar": "missed, with an error in a change of 2.7% among films, against a bar of 2% and 22% for predicting no change", "least_change_taken_as_resolved": "4%"}, "mean coordination number": {"bar": "missed, with an error in a change of 13% (15% among films), against a bar of 10% and 69% for predicting no change", "least_change_taken_as_resolved": "17%"}}}, "atoms_in_the_cell": {"N": 45, "O": 12, "Si": 33, "Y": 9}, "density_g_per_cm3": 3.619, "youngs_modulus_gpa": 190.223, "mean_coordination": 4.595, "mean_bond_length_angstrom": 1.947, "formation_energy_ev_per_atom": -1.648, "static_dielectric_constant": 11.481, "refractive_index": 2.062, "tauc_gap_ev": 4.328, "bulk_modulus_gpa": 142.505, "shear_modulus_gpa": 74.45, "electronic_dielectric_constant": 4.112, "hse06_gap_between_levels_at_gamma_ev": 4.166, "failures": [], "structure_from_the_learned_potential": {"cubic_cell_side_angstrom": 10.541, "positions_angstrom": {"N": [[2.546, 8.421, 7.822], [7.567, 8.805, 8.895], [9.185, 6.914, 10.08], [0.563, 3.212, 5.749], [2.684, 9.723, 10.465], [2.396, 10.068, 5.605], [2.132, 5.702, 6.755], [6.652, 9.669, 5.853], [6.988, 7.744, 0.918], [5.559, 8.525, 3.213], [10.383, 7.297, 7.445], [3.93, 1.294, 1.507], [0.167, 9.432, 9.067], [1.305, 6.935, 9.54], [2.053, 2.696, 0.078], [8.515, 2.859, 7.044], [5.748, 2.899, 0.305], [9.901, 0.426, 6.547], [4.141, 7.29, 1.146], [7.027, 3.167, 2.645], [5.489, 9.869, 0.401], [6.895, 4.084, 5.294], [4.932, 0.651, 3.929], [1.832, 0.601, 8.225], [8.946, 2.148, 4.413], [3.613, 4.311, 1.467], [1.027, 3.751, 2.856], [3.911, 7.783, 5.595], [4.076, 1.622, 9.546], [4.358, 5.314, 9.647], [2.988, 3.545, 5.092], [3.577, 6.151, 3.82], [9.07, 4.947, 3.562], [0.382, 9.443, 3.421], [1.04, 7.025, 4.881], [0.126, 4.656, 0.795], [2.467, 3.26, 7.957], [10.166, 1.83, 1.312], [10.019, 1.629, 9.063], [6.521, 0.725, 8.687], [2.056, 1.333, 3.767], [6.115, 3.586, 8.195], [5.767, 1.724, 6.355], [0.065, 6.861, 2.365], [8.071, 0.275, 0.52]], "O": [[9.665, 4.487, 8.875], [7.955, 6.436, 6.43], [6.82, 6.143, 9.139], [2.877, 9.684, 2.889], [5.439, 5.731, 6.961], [4.453, 10.132, 7.223], [6.141, 6.397, 4.468], [7.399, 10.33, 3.301], [5.912, 5.321, 1.683], [8.069, 4.897, 0.678], [8.164, 2.735, 10.01], [9.056, 7.815, 4.455]], "Si": [[0.039, 7.819, 3.795], [1.56, 2.951, 4.25], [2.063, 3.97, 6.512], [0.078, 0.376, 8.084], [6.813, 3.987, 1.184], [4.748, 7.349, 4.181], [3.851, 2.818, 0.635], [1.539, 7.05, 7.76], [9.629, 2.032, 5.95], [10.327, 7.721, 9.13], [10.49, 5.144, 2.527], [9.161, 1.453, 0.028], [6.654, 5.698, 5.881], [8.091, 3.548, 3.94], [5.618, 5.229, 8.539], [4.005, 0.174, 0.112], [5.48, 8.343, 1.372], [7.026, 10.09, 9.882], [6.119, 9.941, 4.241], [7.533, 7.418, 9.884], [1.931, 9.561, 8.978], [6.009, 0.209, 7.046], [4.492, 5.657, 0.792], [5.764, 2.243, 9.219], [2.407, 1.979, 9.037], [3.532, 0.666, 3.016], [9.048, 2.968, 8.636], [0.753, 3.066, 1.239], [3.372, 9.079, 6.513], [1.727, 10.14, 4.115], [9.413, 5.246, 10.345], [2.622, 6.607, 5.184], [6.795, 2.996, 6.674]], "Y": [[2.032, 8.039, 1.319], [3.534, 1.434, 6.039], [7.863, 6.879, 2.765], [8.572, 8.759, 6.65], [9.974, 5.68, 5.891], [9.399, 0.487, 2.92], [4.654, 4.28, 3.626], [2.167, 4.863, 9.663], [6.307, 1.127, 1.931]]}}, "structure_relaxed_by_dft": {"cubic_cell_side_angstrom": 10.536, "positions_angstrom": {"N": [[2.554, 8.414, 7.828], [7.553, 8.801, 8.889], [9.184, 6.921, 10.083], [0.564, 3.193, 5.752], [2.684, 9.72, 10.468], [2.404, 10.042, 5.598], [2.126, 5.704, 6.753], [6.656, 9.675, 5.853], [6.978, 7.736, 0.915], [5.556, 8.52, 3.213], [10.376, 7.301, 7.448], [3.92, 1.298, 1.51], [0.171, 9.438, 9.069], [1.302, 6.929, 9.535], [2.048, 2.685, 0.073], [8.506, 2.86, 7.042], [5.742, 2.906, 0.301], [9.899, 0.425, 6.546], [4.14, 7.294, 1.145], [7.027, 3.168, 2.641], [5.492, 9.877, 0.396], [6.888, 4.076, 5.284], [4.937, 0.644, 3.918], [1.838, 0.603, 8.213], [8.929, 2.135, 4.419], [3.6, 4.324, 1.429], [1.034, 3.746, 2.856], [3.915, 7.766, 5.595], [4.074, 1.626, 9.543], [4.369, 5.329, 9.631], [2.981, 3.545, 5.092], [3.572, 6.139, 3.809], [9.082, 4.927, 3.574], [0.361, 9.44, 3.433], [1.044, 7.031, 4.877], [0.137, 4.654, 0.797], [2.458, 3.269, 7.962], [10.166, 1.829, 1.321], [10.009, 1.639, 9.056], [6.52, 0.731, 8.681], [2.052, 1.324, 3.774], [6.123, 3.591, 8.192], [5.738, 1.73, 6.359], [0.06, 6.853, 2.36], [8.076, 0.276, 0.516]], "O": [[9.666, 4.493, 8.874], [7.946, 6.431, 6.421], [6.849, 6.123, 9.131], [2.865, 9.676, 2.882], [5.437, 5.731, 6.954], [4.45, 10.127, 7.213], [6.14, 6.38, 4.45], [7.394, 10.322, 3.288], [5.91, 5.315, 1.68], [8.084, 4.926, 0.714], [8.168, 2.758, 10.03], [9.051, 7.782, 4.466]], "Si": [[0.035, 7.81, 3.79], [1.553, 2.944, 4.252], [2.055, 3.971, 6.513], [0.081, 0.384, 8.083], [6.827, 3.983, 1.173], [4.745, 7.341, 4.174], [3.847, 2.818, 0.626], [1.539, 7.052, 7.758], [9.626, 2.03, 5.95], [10.319, 7.73, 9.131], [10.492, 5.135, 2.532], [9.164, 1.459, 0.032], [6.646, 5.689, 5.869], [8.09, 3.54, 3.942], [5.63, 5.232, 8.531], [4.003, 0.179, 0.112], [5.48, 8.345, 1.375], [7.027, 10.091, 9.874], [6.121, 9.93, 4.242], [7.531, 7.415, 9.878], [1.939, 9.563, 8.976], [6.004, 0.214, 7.044], [4.499, 5.666, 0.78], [5.761, 2.244, 9.208], [2.402, 1.981, 9.03], [3.528, 0.664, 3.017], [9.034, 2.978, 8.635], [0.76, 3.06, 1.238], [3.377, 9.059, 6.514], [1.715, 10.126, 4.12], [9.422, 5.258, 10.347], [2.62, 6.599, 5.179], [6.785, 2.991, 6.667]], "Y": [[2.033, 8.035, 1.327], [3.512, 1.425, 6.039], [7.845, 6.835, 2.749], [8.572, 8.753, 6.639], [9.951, 5.688, 5.887], [9.385, 0.483, 2.914], [4.655, 4.267, 3.615], [2.17, 4.868, 9.673], [6.294, 1.131, 1.934]]}}, "run_times": ["melt and quench on the learned potential PET-MAD-S 1.6 (with VASP's single points, to correct its pressure), 6 runs (97 to 99 atoms): 2,909 to 5,270 s each on 4 vCPUs (AMD EPYC, Intel Xeon).", "r²SCAN+rVV10 relaxation in VASP, 6 runs (97 to 99 atoms): 177 to 574 s each on 16 vCPUs (AMD EPYC, Intel Xeon).", "r²SCAN response to a field in VASP, 4 runs (97 to 99 atoms): 1,291 to 1,931 s each on 16 vCPUs (AMD EPYC).", "r²SCAN+rVV10 force constants in VASP, 4 runs (97 to 99 atoms): 329 to 759 s each on 16 vCPUs (AMD EPYC, Intel Xeon).", "r²SCAN+rVV10 elastic constants in VASP, 6 runs (97 to 99 atoms): 440 to 1,134 s each on 16 vCPUs (AMD EPYC, Intel Xeon).", "HSE06 levels in VASP, 4 runs (97 to 99 atoms): 159 to 210 s each on 16 vCPUs (AMD EPYC, Intel Xeon).", "r²SCAN optical spectrum in VASP, 4 runs (97 to 99 atoms): 398 to 796 s each on 16 vCPUs (AMD EPYC)."]}